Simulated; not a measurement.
{"defect": "a vacancy of Ga", "place": "0.8 Å into the GaN from interface 1, the Ga face, (0001), of GaN under Al₂SiO₅", "stack": "Al₂SiO₅ on GaN(0001)", "series": ["the Ga vacancy in a stack of Al₂SiO₅ on GaN(0001), by its depth at interface 1, the Ga face, (0001), of GaN under Al₂SiO₅"], "model": "The clean cell has 275 atoms and is 11.5 × 11.5 Å in the plane. It repeats 13 Å of GaN and 11 Å of amorphous Al₂SiO₅, with no vacuum. The cell is a periodic stack of 13 Å of GaN(0001), at its own r²SCAN lattice in the plane, and 11 Å of amorphous Al₂SiO₅, of about 2.8 g/cm³. The channel's two faces have 14 Ga–O, 7 N–Al, 5 N–Si, 3 N–H and 1 Ga–H bonds. The film has just enough oxygen to close every shell. The learned potentials NEP89 and PET-MAD melted the film and cooled it over about 110 ps, with restraints that kept the faces' chosen bonds, the layers and a small dipole, and kept it from crystallising. It was chosen from several such quenches for a clean gap and a weak field in the channel, in r²SCAN. r²SCAN made and undid 12 defects in it, to let it settle, and relaxed its atoms and its period. A real interface has many local structures, and this is only one model.", "method": "Plane-wave PAW DFT in our DFT code, with waves that fade out about a cutoff of 510 eV and end at 561, the one k-point (¼, ¼, ¼) and 0.01 eV of Gaussian smearing. The meta-GGA r²SCAN and the screened hybrid HSE06 each relaxed all the atoms, at a fixed lattice. The learned potential PET-MAD, which knows no charge, relaxed 82 starts near this site and proposed 32 forms. Rough neutral single points, and then the relaxed states' orbitals, suggested which charges could be stable with the Fermi level between about -0.8 and 4.8 eV on HSE06's scale below. No charge past ±4 was tried, nor past ±2 in a cell that differs from the clean one only by an O atom or an added H. r²SCAN relaxed the likeliest forms, and some that were built by rule, with the charge +4, +3, +2, +1, 0, −1, −2 or −3. In each charge that it held, it also relaxed any new form among the lowest two that another learned potential found from those forms and 32 or more distortions. That search had two rounds, whose starts and forms are counted together, repeats included. The second had more and other distortions, and handed up to twice as many forms to r²SCAN. HSE06 relaxed the lowest of them and further starts, with the charge +4, +3, +2, +1, 0, −1, −2 or −3. Each charge's lowest state was then solved again, in every functional, with a free spin and a search for lower electronic states. A charge counts only if it stays at the defect. Its periodic images are removed by this study's own solution of Komsa and Pasquarello's model, with a Gaussian charge and a fitted dipole between layers of calculated permittivity, lined up at the far atoms. As a check, HSE06 relaxed each state again in a cell of twice the area, without that search. A layer's band edges are calculated apart, in the same functional on a k-mesh, and lined up by the potential at its inner atoms. They are the bulk material's, and lack a thin layer's confinement, though a monolayer's are those of the lone sheet. A crystal's have r²SCAN's shift from spin–orbit coupling, which nothing else has, and a glass's lie in the tails of its bands. No energy has vibrations or temperature.", "known_errors": "Against 10 measured levels of dangling bonds at Si and SiC under SiO₂, HSE06 was 0.58 eV off on average (28% of the gap). That failed our check, as it did no better between like cases than predicting no change. On Si its +1/0 levels were on average 0.31 eV too low (28%), and its 0/−1 levels 0.13 eV too high (12%). On SiC those of a C adatom over a second-layer C, which may not be the measured centre, were 2.01 eV too high (62%). On the hollow site, which was tried afterwards, its +1/0 level was 0.43 eV too low (13%), and its 0/−1 level 0.92 eV too high (28%). Against 46 measured levels of main-group defects in bulk crystals, placed in the middle of such stacks' channels, HSE06 gave a value for 43, and was 0.13 eV off on average (7% of the gap). That missed our marks, but beat predicting no change between like cases. Against 24 measured levels of transition metals placed likewise, HSE06 was 0.18 eV off on average (13% of the gap). That passed our check. Against 9 measured levels in insulators, which are less surely assigned, HSE06 gave a value for 7, and was 0.54 eV off on average (8% of the insulator's calculated gap), mostly too low. That missed our marks, but beat predicting no change between like cases. Against 36 measured valence offsets at insulators, HSE06 was 0.73 eV off on average (36% of their size), mostly too low. That missed our marks, but beat predicting no change between like cases. HSE06's isotropic hyperfine couplings were a median of 22% from 9 measured ones. That missed our marks, but beat predicting no change between like cases. A 4×4 k-mesh moved r²SCAN's formation energies of seven defects by up to 0.03 eV (about 1%) in a stack on Si that is 12 Å wide, and a Si vacancy's by 0.18 eV (about 5%) in one of 11 Å. The search for forms had one round unless the method says two, and it can miss a lower one, above all in a glass. After one round, a harder search put some charge over 0.1 eV lower in r²SCAN in 18 of 70 random defects, by 0.55 eV on average (19% of those formation energies) and up to 1.3. After two, a third round did so in 8 of 50 others, by 0.47 eV on average (23% of those formation energies) and up to 1.0. A state with fewer than two unpaired electrons had our DFT code's light search for lower electronic states, and its standard one lowered none of 180 such states. In 139 defects, VASP's r²SCAN levels on the same structures differed by 0.02 eV on average (0.8% of the first layer's HSE06 gap).", "notes": ["In HSE06's charge +4, +3 and +2 a neighbouring N has moved into the vacant site and left its own, which makes another defect. So a level between such a charge and another joins two different defects.", "In HSE06 these atoms have left their sites in the clean stack, by up to 1.8 Å: in charge +4, +3 and +2, O161. The energies and levels of such a charge include that rearrangement.", "A cell of twice the area moves HSE06's energy of charge +4 by +0.23 eV, +3 by +0.29 eV and +2 by +0.17 eV, so the values aren't converged to better than that.", "In a cell of twice the area, charge +2 relaxed to other bonds, which is part of its change there.", "HSE06's charge 0 has opposed spins, and is a broken-symmetry state.", "In HISS charge −1 has another spin than in HSE06."], "conventions": "Edges, levels and orbitals count from each functional's own valence edge of GaN, where that layer comes nearest to the defect. A formation energy has the Fermi level there, and exchanges atoms with α-Ga. A solid element has its r²SCAN structure, a dense k-mesh, and no spin unless it's Cr, Mn, Fe, Co or Ni. A hybrid's energy for a metal is a doubtful zero, as the program often warned there of an unstable state, and its search lowered Co and Ni by 0.1 to 0.3 eV an atom. Atoms keep their numbers in the clean stack. The near atoms' places count from the defect's centre, with z across the layers. Each is at its periodic image nearest that, so a bond may cross the cell's edge. An IAO charge is an atom's charge in our DFT code's intrinsic atomic orbitals. A distortion includes any shift of whole layers against each other, which so small a cell can exaggerate.", "the_site_in_the_clean_stack_in_HSE06": {"atoms": [{"atom": "Ga141", "bonds_angstrom": ["N 1.931", "O 1.935", "N 1.951", "N 1.951"], "bond_angles_degrees": [97.7, 106.8, 108.3, 108.4, 111.6, 123.0], "iao_charge": 0.97}], "distances_between_its_neighbours_angstrom": [2.93, 3.12, 3.15, 3.16, 3.21, 3.4]}, "band_edges_eV": {"HSE06": {"GaN": {"valence": 0.0, "conduction": 3.21}, "amorphous Al₂SiO₅": {"valence": -0.78, "conduction": 4.93}}, "HISS": {"GaN": {"valence": 0.0, "conduction": 4.06}, "amorphous Al₂SiO₅": {"valence": -1.03, "conduction": 5.73}}, "TASK": {"GaN": {"valence": 0.0, "conduction": 3.11}, "amorphous Al₂SiO₅": {"valence": -0.62, "conduction": 5.9}}, "r²SCAN": {"GaN": {"valence": 0.0, "conduction": 2.36}, "amorphous Al₂SiO₅": {"valence": -0.51, "conduction": 4.11}}, "G₀W₀ from HSE06, in the bulk crystal, on HSE06's scale, with no like correction to the defect's levels": {"known_error": "G₀W₀'s edges aren't shown to be better than the hybrids'. It has no vertex terms or vibrations, its gap of Si is 1.41 eV, or 26% over the 1.12 measured at room temperature, and a start from r²SCAN made seven crystals' gaps 6 to 15% narrower.", "GaN": {"valence": -0.8, "conduction": 3.11}}}, "lowest held charges as the Fermi level rises through the gap of GaN": {"HSE06": ["+4", "+3", "−1", "−2", "−3"], "HISS": ["+4", "+3", "0", "−1", "−2", "−3"], "TASK": ["+3", "−1", "−2", "−3"], "r²SCAN": ["+3", "−1", "−2", "−3"]}, "charge_transition_levels": [{"charges": "+4/+3", "eV": {"HSE06": 0.08, "HISS": 0.6, "TASK": -0.56, "r²SCAN": -0.48}, "against GaN": {"in the gap": ["HSE06", "HISS"], "under the valence edge": ["TASK", "r²SCAN"]}, "in_HSE06": {"both_charges_can_be_the_lowest": true, "mass_weighted_distortion_angstrom_root_u": 2.4, "from the edges of GaN, eV": {"over_valence": 0.08, "under_conduction": 3.13}, "from the edges of amorphous Al₂SiO₅, eV": {"over_valence": 0.86, "under_conduction": 4.85}, "at the fixed atoms of charge +4": {"vertical_level_eV": 0.85, "relaxation_energy_eV": 0.77}, "at the fixed atoms of charge +3": {"vertical_level_eV": -0.65, "relaxation_energy_eV": 0.73}, "eV in a cell of twice the area": 0.14}}, {"charges": "+3/+2", "eV": {"HSE06": 1.49, "HISS": 1.79, "TASK": 0.93, "r²SCAN": 0.9}, "against GaN": {"in the gap": ["HSE06", "HISS", "TASK", "r²SCAN"]}, "in_HSE06": {"both_charges_can_be_the_lowest": false, "mass_weighted_distortion_angstrom_root_u": 5.0, "note": "The two charges differ in their bonds, so the distortion and any relaxation energy include that rebonding, which may have a barrier.", "from the edges of GaN, eV": {"over_valence": 1.49, "under_conduction": 1.73}, "from the edges of amorphous Al₂SiO₅, eV": {"over_valence": 2.27, "under_conduction": 3.45}, "at the fixed atoms of charge +3": {"vertical_level_eV": 2.98, "relaxation_energy_eV": 1.5}, "at the fixed atoms of charge +2": {"vertical_level_eV": 0.12, "relaxation_energy_eV": 1.37}, "eV in a cell of twice the area": 1.37}}, {"charges": "+3/+1", "eV": {"HSE06": 1.36, "HISS": 1.69, "TASK": 1.02, "r²SCAN": 0.82}, "against GaN": {"in the gap": ["HSE06", "HISS", "TASK", "r²SCAN"]}, "in_HSE06": {"both_charges_can_be_the_lowest": true, "mass_weighted_distortion_angstrom_root_u": 17.9, "note": "The two charges differ in their bonds, so the distortion and any relaxation energy include that rebonding, which may have a barrier.", "from the edges of GaN, eV": {"over_valence": 1.36, "under_conduction": 1.85}, "from the edges of amorphous Al₂SiO₅, eV": {"over_valence": 2.14, "under_conduction": 3.57}, "eV in a cell of twice the area": 1.16}}, {"charges": "+3/0", "eV": {"HSE06": 1.37, "HISS": 1.57, "TASK": 0.81, "r²SCAN": 0.72}, "against GaN": {"in the gap": ["HSE06", "HISS", "TASK", "r²SCAN"]}}, {"charges": "+2/+1", "eV": {"HSE06": 1.23, "HISS": 1.6, "TASK": 1.1, "r²SCAN": 0.74}, "against GaN": {"in the gap": ["HSE06", "HISS", "TASK", "r²SCAN"]}, "in_HSE06": {"both_charges_can_be_the_lowest": false, "mass_weighted_distortion_angstrom_root_u": 17.6, "note": "The two charges differ in their bonds, so the distortion and any relaxation energy include that rebonding, which may have a barrier.", "from the edges of GaN, eV": {"over_valence": 1.23, "under_conduction": 1.98}, "from the edges of amorphous Al₂SiO₅, eV": {"over_valence": 2.01, "under_conduction": 3.7}, "at the fixed atoms of charge +2": {"vertical_level_eV": 3.29, "relaxation_energy_eV": 2.06}, "at the fixed atoms of charge +1": {"vertical_level_eV": -0.1, "relaxation_energy_eV": 1.33}, "eV in a cell of twice the area": 0.95}}, {"charges": "+1/0", "eV": {"HSE06": 1.41, "HISS": 1.31, "TASK": 0.4, "r²SCAN": 0.51}, "against GaN": {"in the gap": ["HSE06", "HISS", "TASK", "r²SCAN"]}, "in_HSE06": {"both_charges_can_be_the_lowest": false, "mass_weighted_distortion_angstrom_root_u": 11.5, "note": "The two charges differ in their bonds, so the distortion and any relaxation energy include that rebonding, which may have a barrier.", "from the edges of GaN, eV": {"over_valence": 1.41, "under_conduction": 1.8}, "from the edges of amorphous Al₂SiO₅, eV": {"over_valence": 2.19, "under_conduction": 3.52}, "at the fixed atoms of charge +1": {"vertical_level_eV": 2.99, "relaxation_energy_eV": 1.58}, "eV in a cell of twice the area": 1.52}}, {"charges": "+1/−1", "eV": {"HSE06": 1.36, "HISS": 1.57, "TASK": 0.55, "r²SCAN": 0.62}, "against GaN": {"in the gap": ["HSE06", "HISS", "TASK", "r²SCAN"]}, "in_HSE06": {"both_charges_can_be_the_lowest": true, "mass_weighted_distortion_angstrom_root_u": 11.5, "note": "The two charges differ in their bonds, so the distortion and any relaxation energy include that rebonding, which may have a barrier.", "from the edges of GaN, eV": {"over_valence": 1.36, "under_conduction": 1.85}, "from the edges of amorphous Al₂SiO₅, eV": {"over_valence": 2.14, "under_conduction": 3.57}, "eV in a cell of twice the area": 1.42}}, {"charges": "0/−1", "eV": {"HSE06": 1.31, "HISS": 1.84, "TASK": 0.7, "r²SCAN": 0.72}, "against GaN": {"in the gap": ["HSE06", "HISS", "TASK", "r²SCAN"]}, "in_HSE06": {"both_charges_can_be_the_lowest": false, "mass_weighted_distortion_angstrom_root_u": 2.1, "from the edges of GaN, eV": {"over_valence": 1.31, "under_conduction": 1.9}, "from the edges of amorphous Al₂SiO₅, eV": {"over_valence": 2.09, "under_conduction": 3.63}, "at the fixed atoms of charge 0": {"vertical_level_eV": 1.93, "relaxation_energy_eV": 0.63}, "at the fixed atoms of charge −1": {"vertical_level_eV": 0.59, "relaxation_energy_eV": 0.72}, "eV in a cell of twice the area": 1.32}}, {"charges": "−1/−2", "eV": {"HSE06": 1.88, "HISS": 2.38, "TASK": 1.33, "r²SCAN": 1.41}, "against GaN": {"in the gap": ["HSE06", "HISS", "TASK", "r²SCAN"]}, "in_HSE06": {"both_charges_can_be_the_lowest": true, "mass_weighted_distortion_angstrom_root_u": 5.6, "note": "The two charges differ in their bonds, so the distortion and any relaxation energy include that rebonding, which may have a barrier.", "from the edges of GaN, eV": {"over_valence": 1.88, "under_conduction": 1.34}, "from the edges of amorphous Al₂SiO₅, eV": {"over_valence": 2.66, "under_conduction": 3.06}, "at the fixed atoms of charge −1": {"vertical_level_eV": 2.65, "relaxation_energy_eV": 0.78}, "at the fixed atoms of charge −2": {"vertical_level_eV": 1.29, "relaxation_energy_eV": 0.58}, "eV in a cell of twice the area": 1.92}}, {"charges": "−2/−3", "eV": {"HSE06": 2.58, "HISS": 3.11, "TASK": 2.08, "r²SCAN": 2.07}, "against GaN": {"in the gap": ["HSE06", "HISS", "TASK", "r²SCAN"]}, "in_HSE06": {"both_charges_can_be_the_lowest": true, "mass_weighted_distortion_angstrom_root_u": 1.9, "from the edges of GaN, eV": {"over_valence": 2.58, "under_conduction": 0.63}, "from the edges of amorphous Al₂SiO₅, eV": {"over_valence": 3.36, "under_conduction": 2.35}, "at the fixed atoms of charge −2": {"vertical_level_eV": 3.35, "relaxation_energy_eV": 0.77}, "at the fixed atoms of charge −3": {"vertical_level_eV": 1.92, "relaxation_energy_eV": 0.66}, "eV in a cell of twice the area": 2.54}}], "U = E(q+1) + E(q−1) − 2E(q), in eV, by q": {"+3": {"HSE06": 1.4, "HISS": 1.19, "TASK": 1.49, "r²SCAN": 1.38}, "+2": {"HSE06": -0.26, "HISS": -0.19, "TASK": 0.17, "r²SCAN": -0.15}, "+1": {"HSE06": 0.18, "HISS": -0.29, "TASK": -0.7, "r²SCAN": -0.23}, "0": {"HSE06": -0.1, "HISS": 0.54, "TASK": 0.3, "r²SCAN": 0.21}, "−1": {"HSE06": 0.57, "HISS": 0.53, "TASK": 0.63, "r²SCAN": 0.68}, "−2": {"HSE06": 0.7, "HISS": 0.74, "TASK": 0.75, "r²SCAN": 0.67}}, "charge_states": [{"charge": "+4", "formation_energy_eV": {"HSE06": 3.29, "HISS": 2.18, "r²SCAN": 5.67}, "in_HSE06": {"net_spin_moment_mu_B": 1, "atoms": [{"atom": "N128", "bonds_angstrom": {"N127": 1.091}, "iao_charge": 0.18, "iao_charge_in_the_clean_stack": -0.86}, {"atom": "O156", "bonds_angstrom": {"Si255": 1.604, "Al189": 1.838}, "bond_angles_degrees": [95.3], "iao_charge": -0.95, "iao_charge_in_the_clean_stack": -0.82}, {"atom": "N127", "bonds_angstrom": {"N128": 1.091}, "iao_charge": 0.02, "iao_charge_in_the_clean_stack": -0.86}, {"atom": "N123", "bonds_angstrom": {"Ga138": 1.921, "Ga137": 1.921, "Ga108": 1.965}, "bond_angles_degrees": [113.7, 115.5, 120.2], "iao_charge": -0.57, "iao_charge_in_the_clean_stack": -0.86}, {"atom": "Ga112", "bonds_angstrom": {"N95": 1.856, "N100": 1.868, "N96": 1.872}, "bond_angles_degrees": [117.7, 118.8, 122.1], "iao_charge": 0.9, "iao_charge_in_the_clean_stack": 0.85}, {"atom": "Ga113", "bonds_angstrom": {"N97": 1.852, "N101": 1.862, "N96": 1.874}, "bond_angles_degrees": [118.2, 119.4, 120.8], "iao_charge": 0.92, "iao_charge_in_the_clean_stack": 0.86}, {"atom": "Ga140", "bonds_angstrom": {"O155": 1.819, "N126": 1.903, "N122": 1.927, "O162": 2.037}, "bond_angles_degrees": [80.7, 95.2, 108.3, 113.0, 124.9, 131.5], "iao_charge": 1.01, "iao_charge_in_the_clean_stack": 0.93}, {"atom": "Ga145", "bonds_angstrom": {"O160": 1.818, "N130": 1.844, "N131": 1.86}, "bond_angles_degrees": [109.7, 122.8, 123.0], "iao_charge": 0.98, "iao_charge_in_the_clean_stack": 0.92}], "distances_across_the_defect_angstrom": {"N128–N127": 1.09, "N128–N123": 2.47, "N128–O156": 2.64, "O156–N123": 3.06, "N127–N123": 3.17, "O156–N127": 3.18}, "new_bonds_angstrom": {"N127–N128": 1.09, "Ga140–O162": 2.04, "Ga142–O161": 1.94, "Ga146–O247": 2.01, "O157–Al265": 1.81}, "broken_bonds_angstrom": {"Ga112–N127": 2.84, "Ga113–N128": 3.44, "N127–Ga140": 3.13, "N127–Ga145": 2.4, "N128–Ga142": 3.43, "N128–Ga146": 3.48, "O161–Al212": 3.67, "O219–Al222": 2.58, "O247–Al265": 2.67}, "largest_move_of_a_host_atom_angstrom": {"within 5 Å": 1.8, "beyond": 0.71}, "hirshfeld_spins": {"N123": 0.76}, "hyperfine_couplings_MHz": [{"atom": "Ga137", "isotope": "Ga-69", "isotropic": -121.6, "principal_values": [-123.4, -122.9, -118.5]}, {"atom": "N123", "isotope": "N-14", "isotropic": 36.1, "principal_values": [-4.1, -3.9, 116.3]}, {"atom": "Ga108", "isotope": "Ga-69", "isotropic": -95.0, "principal_values": [-101.5, -96.4, -87.0]}, {"atom": "N128", "isotope": "N-14", "isotropic": 23.0, "principal_values": [21.4, 22.5, 25.1]}], "localised_orbitals": [{"eV": 0.66, "spin": "down", "filling": 0.0, "share_on_the_near_atoms": 0.85, "largest_shares": {"N123": 0.61}}, {"eV": 2.35, "spin": "up", "filling": 0.0, "share_on_the_near_atoms": 0.76, "largest_shares": {"N128": 0.34, "N127": 0.28, "Ga112": 0.08, "Ga145": 0.06}}, {"eV": 2.42, "spin": "down", "filling": 0.0, "share_on_the_near_atoms": 0.72, "largest_shares": {"N128": 0.32, "N127": 0.28, "Ga112": 0.09, "Ga113": 0.05}}], "included_correction_for_periodic_images_eV": 1.71, "near_atoms_angstrom": {"N128": [0.36, 0.02, -0.24], "N127": [1.18, -0.68, -0.41], "N123": [-1.96, -0.62, -0.77], "O156": [-0.81, -0.51, 2.06], "O161": [0.89, 2.44, 0.75], "Ga138": [-2.98, 0.81, 0.01], "Ga137": [-2.15, -2.41, -0.1], "Ga108": [-1.73, -0.52, -2.72], "O155": [0.92, -2.56, 1.81], "Ga142": [-0.85, 3.18, 0.3], "N96": [0.03, 0.0, -3.33], "O160": [2.97, -0.55, 1.71], "Si255": [-0.38, 0.11, 3.47], "Al189": [-0.8, -2.26, 2.64], "Ga145": [3.55, -0.56, -0.01], "O157": [-1.08, 2.78, 2.17], "Ga113": [0.52, 1.81, -3.18], "Ga112": [1.39, -1.27, -3.19], "Ga146": [2.66, 2.58, 0.3], "N122": [-0.76, -3.66, -0.59], "Ga140": [0.9, -3.7, 0.38], "N131": [3.62, 1.18, -0.66], "N97": [-0.82, 3.08, -3.31], "N100": [3.17, -0.71, -3.28], "N95": [0.92, -3.06, -3.34], "N101": [2.3, 2.33, -3.31], "N126": [2.28, -4.24, -0.81], "N130": [4.55, -1.94, -0.72], "O162": [1.61, -5.3, 1.42]}}, "change of HSE06's formation energy in a cell of twice the area, eV": 0.23, "higher_forms_without_the_electronic_search": {"r²SCAN": [{"eV_higher": 0.49, "net_spin_moment_mu_B": 1, "new_bonds_angstrom": {"N127–N128": 1.1, "Ga140–O162": 2.29, "Ga142–O158": 2.11, "Ga145–O155": 2.04, "O182–Al189": 1.97, "Al231–O256": 2.17}, "broken_bonds_angstrom": {"Ga112–N127": 3.92, "Ga113–N128": 3.43, "N127–Ga140": 4.71, "N127–Ga145": 3.47, "N128–Ga142": 3.81, "N128–Ga146": 3.22, "O154–Al235": 2.66, "O155–Al189": 4.02, "O219–Al222": 2.62}}, {"eV_higher": 0.81, "net_spin_moment_mu_B": 1, "new_bonds_angstrom": {"N127–N128": 1.1, "Ga140–O162": 2.08, "Ga142–O158": 2.08}, "broken_bonds_angstrom": {"Ga112–N127": 2.84, "Ga113–N128": 3.39, "N127–Ga140": 3.25, "N127–Ga145": 2.48, "N128–Ga142": 3.69, "N128–Ga146": 3.07, "O154–Al235": 2.61}}, {"eV_higher": 1.19, "net_spin_moment_mu_B": 1, "new_bonds_angstrom": {"N123–N128": 1.36, "N127–N128": 1.2, "Ga140–O162": 2.08, "Ga142–O158": 2.0}, "broken_bonds_angstrom": {"Ga113–N128": 3.64, "N127–Ga140": 3.17, "N127–Ga145": 2.6, "N128–Ga142": 4.09, "N128–Ga146": 3.95, "O154–Al235": 2.63, "O240–Al271": 3.01}}]}}, {"charge": "+3", "formation_energy_eV": {"HSE06": 3.37, "HISS": 2.77, "r²SCAN": 5.19}, "in_HSE06": {"net_spin_moment_mu_B": 0, "atoms": [{"atom": "N128", "bonds_angstrom": {"N127": 1.104}, "iao_charge": 0.2, "iao_charge_in_the_clean_stack": -0.86}, {"atom": "O156", "bonds_angstrom": {"Si255": 1.595, "Al189": 1.824}, "bond_angles_degrees": [96.6], "iao_charge": -0.94, "iao_charge_in_the_clean_stack": -0.82}, {"atom": "N127", "bonds_angstrom": {"N128": 1.104}, "iao_charge": -0.07, "iao_charge_in_the_clean_stack": -0.86}, {"atom": "N123", "bonds_angstrom": {"Ga138": 1.86, "Ga137": 1.861, "Ga108": 1.875}, "bond_angles_degrees": [111.3, 112.5, 114.7], "iao_charge": -0.88, "iao_charge_in_the_clean_stack": -0.86}, {"atom": "Ga112", "bonds_angstrom": {"N95": 1.861, "N96": 1.87, "N100": 1.876}, "bond_angles_degrees": [117.0, 118.2, 120.6], "iao_charge": 0.9, "iao_charge_in_the_clean_stack": 0.85}, {"atom": "Ga113", "bonds_angstrom": {"N97": 1.855, "N101": 1.867, "N96": 1.869}, "bond_angles_degrees": [118.3, 118.4, 120.9], "iao_charge": 0.93, "iao_charge_in_the_clean_stack": 0.86}, {"atom": "Ga140", "bonds_angstrom": {"O155": 1.822, "N126": 1.904, "N122": 1.917, "O162": 2.069}, "bond_angles_degrees": [79.9, 93.5, 109.4, 113.8, 124.7, 131.0], "iao_charge": 1.01, "iao_charge_in_the_clean_stack": 0.93}, {"atom": "Ga145", "bonds_angstrom": {"O160": 1.824, "N130": 1.85, "N131": 1.862}, "bond_angles_degrees": [109.3, 121.5, 122.5], "iao_charge": 0.97, "iao_charge_in_the_clean_stack": 0.92}], "distances_across_the_defect_angstrom": {"N128–N127": 1.1, "N128–N123": 2.39, "N128–O156": 2.65, "O156–N123": 3.01, "N127–N123": 3.02, "O156–N127": 3.35}, "new_bonds_angstrom": {"N127–N128": 1.1, "Ga140–O162": 2.07, "Ga142–O161": 1.94, "Ga146–O247": 2.02, "O157–Al265": 1.8}, "broken_bonds_angstrom": {"Ga112–N127": 2.56, "Ga113–N128": 3.51, "N127–Ga140": 3.03, "N127–Ga145": 2.36, "N128–Ga142": 3.56, "N128–Ga146": 3.48, "O161–Al212": 3.68, "O219–Al222": 2.57, "O247–Al265": 2.66}, "largest_move_of_a_host_atom_angstrom": {"within 5 Å": 1.9, "beyond": 0.68}, "localised_orbitals": [{"eV": -0.54, "spin": "both", "filling": 1.0, "share_on_the_near_atoms": 0.77, "largest_shares": {"N123": 0.57}}, {"eV": 2.54, "spin": "both", "filling": 0.0, "share_on_the_near_atoms": 0.83, "largest_shares": {"N128": 0.33, "N127": 0.23, "Ga112": 0.09, "Ga145": 0.08}}, {"eV": 2.9, "spin": "both", "filling": 0.0, "share_on_the_near_atoms": 0.61, "largest_shares": {"N128": 0.24, "N127": 0.19, "Ga113": 0.09, "Ga145": 0.04}}], "included_correction_for_periodic_images_eV": 0.95, "near_atoms_angstrom": {"N128": [0.48, -0.09, -0.19], "N127": [1.22, -0.82, -0.58], "N123": [-1.79, -0.58, -0.75], "O156": [-0.79, -0.51, 2.09], "O161": [0.89, 2.47, 0.75], "Ga138": [-2.9, 0.74, -0.03], "Ga137": [-2.12, -2.3, -0.13], "Ga108": [-1.74, -0.52, -2.62], "O155": [0.91, -2.58, 1.81], "Ga142": [-0.85, 3.17, 0.28], "N96": [0.03, 0.0, -3.35], "O160": [2.97, -0.55, 1.71], "Si255": [-0.37, 0.12, 3.49], "Ga145": [3.49, -0.57, -0.04], "Al189": [-0.8, -2.25, 2.63], "Ga112": [1.38, -1.27, -3.1], "Ga113": [0.51, 1.8, -3.16], "O157": [-1.08, 2.79, 2.17], "Ga146": [2.65, 2.58, 0.29], "N122": [-0.78, -3.66, -0.59], "Ga140": [0.88, -3.68, 0.36], "N131": [3.61, 1.19, -0.66], "N97": [-0.82, 3.08, -3.31], "N100": [3.16, -0.71, -3.28], "N95": [0.92, -3.05, -3.33], "N101": [2.29, 2.33, -3.3], "N126": [2.28, -4.24, -0.81], "N130": [4.53, -1.94, -0.72], "O162": [1.61, -5.3, 1.42]}}, "change of HSE06's formation energy in a cell of twice the area, eV": 0.29, "higher_forms_without_the_electronic_search": {"r²SCAN": [{"eV_higher": 0.87, "net_spin_moment_mu_B": 0, "new_bonds_angstrom": {"N127–N128": 1.12, "Ga140–O162": 2.14, "Ga142–O158": 2.16}, "broken_bonds_angstrom": {"Ga112–N127": 2.61, "Ga113–N128": 3.37, "N127–Ga140": 3.07, "N128–Ga142": 3.92, "N128–Ga146": 3.16, "O154–Al235": 2.62}}, {"eV_higher": 1.17, "net_spin_moment_mu_B": 0, "new_bonds_angstrom": {"N123–N127": 1.4, "N127–N128": 1.28, "Ga140–O158": 2.23, "Ga140–O162": 2.09}, "broken_bonds_angstrom": {"Ga112–N127": 3.27, "Ga113–N128": 2.52, "N127–Ga140": 4.33, "N127–Ga145": 3.81, "O154–Al235": 2.54}}, {"eV_higher": 1.58, "net_spin_moment_mu_B": 2, "new_bonds_angstrom": {"N127–N128": 1.17, "Ga140–O162": 2.11, "Ga142–O158": 2.12}, "broken_bonds_angstrom": {"Ga113–N128": 2.37, "N127–Ga140": 3.64, "N128–Ga142": 3.79, "O154–Al235": 2.61}}, {"eV_higher": 1.84, "net_spin_moment_mu_B": 0, "new_bonds_angstrom": {"N123–N127": 1.17, "N123–N128": 1.18, "Ga140–O162": 2.28}, "broken_bonds_angstrom": {"Ga108–N123": 3.42, "Ga112–N127": 2.35, "N123–Ga137": 3.9, "N123–Ga138": 3.87, "N127–Ga140": 3.01, "N128–Ga142": 2.7, "O154–Al235": 2.51}}]}}, {"charge": "+2", "formation_energy_eV": {"HSE06": 4.86, "HISS": 4.56, "r²SCAN": 6.08}, "in_HSE06": {"net_spin_moment_mu_B": 1, "atoms": [{"atom": "N128", "bonds_angstrom": {"N127": 1.175}, "iao_charge": 0.03, "iao_charge_in_the_clean_stack": -0.86}, {"atom": "O156", "bonds_angstrom": {"Si255": 1.59, "Al189": 1.817}, "bond_angles_degrees": [97.3], "iao_charge": -0.93, "iao_charge_in_the_clean_stack": -0.82}, {"atom": "N127", "bonds_angstrom": {"N128": 1.175, "Ga145": 2.044, "Ga112": 2.058}, "bond_angles_degrees": [111.1, 114.9, 117.1], "iao_charge": -0.23, "iao_charge_in_the_clean_stack": -0.86}, {"atom": "N123", "bonds_angstrom": {"Ga137": 1.846, "Ga138": 1.847, "Ga108": 1.867}, "bond_angles_degrees": [111.8, 112.7, 114.9], "iao_charge": -0.9, "iao_charge_in_the_clean_stack": -0.86}, {"atom": "Ga113", "bonds_angstrom": {"N97": 1.863, "N96": 1.863, "N101": 1.875}, "bond_angles_degrees": [116.7, 118.1, 120.9], "iao_charge": 0.92, "iao_charge_in_the_clean_stack": 0.86}, {"atom": "Ga140", "bonds_angstrom": {"O155": 1.822, "N126": 1.899, "N122": 1.911, "O162": 2.11}, "bond_angles_degrees": [79.1, 92.4, 110.2, 114.2, 123.1, 131.4], "iao_charge": 1.01, "iao_charge_in_the_clean_stack": 0.93}, {"atom": "Ga142", "bonds_angstrom": {"O161": 1.927, "N124": 1.936, "N129": 1.949, "O157": 1.951}, "bond_angles_degrees": [78.2, 100.6, 104.0, 107.8, 131.3, 138.9], "iao_charge": 1.05, "iao_charge_in_the_clean_stack": 0.95}, {"atom": "Ga146", "bonds_angstrom": {"O161": 1.822, "N132": 1.887, "N131": 1.929, "O247": 2.042}, "bond_angles_degrees": [92.6, 104.9, 107.6, 108.8, 115.2, 127.4], "iao_charge": 1.0, "iao_charge_in_the_clean_stack": 0.94}], "distances_across_the_defect_angstrom": {"N128–N127": 1.17, "N128–N123": 2.62, "O156–N123": 3.03, "N128–O156": 3.06, "N127–N123": 3.25, "O156–N127": 3.74}, "new_bonds_angstrom": {"N127–N128": 1.17, "Ga140–O162": 2.11, "Ga142–O161": 1.93, "Ga146–O247": 2.04, "O157–Al265": 1.81, "O191–Si205": 1.98}, "broken_bonds_angstrom": {"Ga113–N128": 3.15, "N127–Ga140": 3.12, "N128–Ga142": 3.59, "N128–Ga146": 3.25, "O161–Al212": 3.69, "O219–Al222": 2.64, "O239–Si269": 2.53, "O247–Al265": 2.65}, "largest_move_of_a_host_atom_angstrom": {"within 5 Å": 1.81, "beyond": 0.66}, "hirshfeld_spins": {"N128": 0.57, "N127": 0.15}, "hyperfine_couplings_MHz": [{"atom": "Ga112", "isotope": "Ga-69", "isotropic": 355.5, "principal_values": [325.0, 325.6, 415.9]}, {"atom": "Ga145", "isotope": "Ga-69", "isotropic": 366.2, "principal_values": [341.3, 342.7, 414.6]}, {"atom": "N128", "isotope": "N-14", "isotropic": 19.0, "principal_values": [-19.6, -14.0, 90.6]}, {"atom": "N127", "isotope": "N-14", "isotropic": -9.5, "principal_values": [-20.9, -13.7, 6.0]}], "localised_orbitals": [{"eV": -0.26, "spin": "up", "filling": 1.0, "share_on_the_near_atoms": 0.78, "largest_shares": {"N123": 0.44, "N128": 0.12, "N127": 0.09}}, {"eV": -0.03, "spin": "down", "filling": 1.0, "share_on_the_near_atoms": 0.79, "largest_shares": {"N123": 0.61}}, {"eV": 0.49, "spin": "up", "filling": 1.0, "share_on_the_near_atoms": 0.86, "largest_shares": {"N128": 0.34, "N123": 0.19, "N127": 0.18}}, {"eV": 2.97, "spin": "up", "filling": 0.0, "share_on_the_near_atoms": 0.68, "largest_shares": {"N128": 0.32, "N127": 0.23, "Ga113": 0.1}}, {"eV": 3.06, "spin": "down", "filling": 0.0, "share_on_the_near_atoms": 0.58, "largest_shares": {"N128": 0.28, "Ga113": 0.15, "N127": 0.14}}, {"eV": 3.37, "spin": "down", "filling": 0.0, "share_on_the_near_atoms": 0.78, "largest_shares": {"N128": 0.42, "N127": 0.15, "Ga145": 0.08}}], "included_correction_for_periodic_images_eV": 0.44, "near_atoms_angstrom": {"N128": [0.74, 0.04, -0.49], "N127": [1.44, -0.82, -0.87], "N123": [-1.8, -0.58, -0.75], "O156": [-0.8, -0.5, 2.11], "O161": [0.9, 2.52, 0.77], "Ga138": [-2.89, 0.73, -0.03], "Ga137": [-2.13, -2.29, -0.13], "Ga108": [-1.73, -0.52, -2.61], "O155": [0.91, -2.57, 1.8], "Ga142": [-0.85, 3.16, 0.29], "Ga145": [3.33, -0.61, -0.11], "N96": [0.02, -0.01, -3.39], "Ga112": [1.37, -1.26, -2.88], "Si255": [-0.36, 0.12, 3.51], "Al189": [-0.79, -2.25, 2.62], "N124": [-2.43, 2.53, -0.63], "Ga113": [0.5, 1.77, -3.1], "Ga146": [2.65, 2.56, 0.26], "O157": [-1.07, 2.79, 2.19], "Ga140": [0.89, -3.64, 0.33], "N122": [-0.78, -3.66, -0.6], "N131": [3.63, 1.18, -0.66], "N97": [-0.81, 3.08, -3.3], "N101": [2.28, 2.33, -3.29], "O247": [3.31, 2.61, 2.2], "N129": [-0.38, 4.8, -0.66], "N126": [2.28, -4.24, -0.81], "N132": [2.84, 4.18, -0.69], "O162": [1.61, -5.3, 1.42]}}, "change of HSE06's formation energy in a cell of twice the area, eV": 0.17, "higher_forms_without_the_electronic_search": {"r²SCAN": [{"eV_higher": 0.51, "net_spin_moment_mu_B": 1, "new_bonds_angstrom": {"N127–N128": 1.24, "Ga140–O162": 2.13, "Ga142–O158": 2.18}, "broken_bonds_angstrom": {"N127–Ga140": 3.73, "N128–Ga142": 3.83, "O154–Al235": 2.59}}, {"eV_higher": 0.6, "net_spin_moment_mu_B": 1, "new_bonds_angstrom": {"N123–N128": 1.47, "N127–N128": 1.44, "Ga142–O158": 2.19}, "broken_bonds_angstrom": {"Ga113–N128": 3.19, "N128–Ga142": 4.02, "N128–Ga146": 3.66, "O154–Al235": 2.66}}, {"eV_higher": 0.66, "net_spin_moment_mu_B": 1, "new_bonds_angstrom": {"N127–N128": 1.16, "Ga140–O162": 2.23}, "broken_bonds_angstrom": {"N127–Ga140": 3.67, "N128–Ga142": 3.54, "O154–Al235": 2.57}}, {"eV_higher": 1.04, "net_spin_moment_mu_B": 1, "new_bonds_angstrom": {"N123–N127": 1.4, "N127–N128": 1.28, "Ga140–O162": 2.11}, "broken_bonds_angstrom": {"Ga112–N127": 3.06, "Ga113–N128": 2.52, "N127–Ga140": 4.28, "N127–Ga145": 3.49, "O154–Al235": 2.53}}, {"eV_higher": 1.27, "net_spin_moment_mu_B": 1, "new_bonds_angstrom": {"N123–N127": 1.3, "N123–N128": 1.22}, "broken_bonds_angstrom": {"Ga108–N123": 3.53, "N123–Ga137": 3.73, "N123–Ga138": 3.85, "N128–Ga142": 3.08, "O154–Al235": 2.57}}]}}, {"charge": "+1", "formation_energy_eV": {"HSE06": 6.09, "HISS": 6.16, "r²SCAN": 6.83}, "in_HSE06": {"net_spin_moment_mu_B": 0, "atoms": [{"atom": "N128", "bonds_angstrom": {"N127": 1.231, "Ga146": 2.04, "Ga113": 2.057}, "bond_angles_degrees": [112.3, 114.3, 115.8], "iao_charge": -0.2, "iao_charge_in_the_clean_stack": -0.86}, {"atom": "O156", "bonds_angstrom": {"Si255": 1.594, "Al189": 1.825}, "bond_angles_degrees": [96.9], "iao_charge": -0.93, "iao_charge_in_the_clean_stack": -0.82}, {"atom": "N127", "bonds_angstrom": {"N128": 1.231, "Ga112": 2.053, "Ga145": 2.057}, "bond_angles_degrees": [112.4, 114.8, 115.2], "iao_charge": -0.19, "iao_charge_in_the_clean_stack": -0.86}, {"atom": "N123", "bonds_angstrom": {"Ga137": 1.847, "Ga138": 1.852, "Ga108": 1.87}, "bond_angles_degrees": [110.6, 112.1, 112.4], "iao_charge": -0.92, "iao_charge_in_the_clean_stack": -0.86}, {"atom": "Ga140", "bonds_angstrom": {"O155": 1.804, "N126": 1.901, "N122": 1.926, "O162": 2.26}, "bond_angles_degrees": [74.5, 93.0, 109.0, 116.4, 128.1, 130.7], "iao_charge": 1.02, "iao_charge_in_the_clean_stack": 0.93}, {"atom": "Ga142", "bonds_angstrom": {"O157": 1.767, "N124": 1.903, "N129": 1.918}, "bond_angles_degrees": [107.5, 119.3, 133.2], "iao_charge": 1.03, "iao_charge_in_the_clean_stack": 0.95}, {"atom": "O154", "bonds_angstrom": {"Si238": 1.611, "Ga139": 1.829}, "bond_angles_degrees": [143.8], "iao_charge": -0.86, "iao_charge_in_the_clean_stack": -0.85}, {"atom": "Al235", "bonds_angstrom": {"O157": 1.743, "O153": 1.785, "O185": 1.826, "O203": 1.826}, "bond_angles_degrees": [97.7, 106.8, 107.9, 109.4, 111.5, 122.9], "iao_charge": 1.36, "iao_charge_in_the_clean_stack": 1.32}], "distances_across_the_defect_angstrom": {"N128–N127": 1.23, "O156–N123": 3.19, "N128–N123": 3.25, "N127–N123": 3.26, "O156–N127": 3.73, "N128–O156": 3.79}, "new_bonds_angstrom": {"N127–N128": 1.23, "Ga140–O162": 2.26}, "broken_bonds_angstrom": {"N127–Ga140": 3.78, "N128–Ga142": 3.6, "O154–Al235": 2.6}, "largest_move_of_a_host_atom_angstrom": {"within 5 Å": 1.11, "beyond": 0.29}, "localised_orbitals": [{"eV": -0.25, "spin": "both", "filling": 1.0, "share_on_the_near_atoms": 0.75, "largest_shares": {"N128": 0.25, "N127": 0.24, "N96": 0.05, "N131": 0.05}}, {"eV": 0.17, "spin": "both", "filling": 1.0, "share_on_the_near_atoms": 0.77, "largest_shares": {"N123": 0.64}}, {"eV": 2.61, "spin": "both", "filling": 0.0, "share_on_the_near_atoms": 0.87, "largest_shares": {"N127": 0.39, "N128": 0.38}}], "included_correction_for_periodic_images_eV": 0.11, "near_atoms_angstrom": {"N128": [1.09, 0.93, -1.06], "N127": [1.44, -0.25, -1.06], "N123": [-1.79, -0.56, -0.78], "O156": [-0.5, -0.35, 2.13], "Ga138": [-2.94, 0.71, -0.07], "Ga137": [-2.16, -2.25, -0.14], "Ga108": [-1.78, -0.54, -2.65], "Ga146": [2.39, 2.19, -0.13], "O155": [0.97, -2.56, 1.77], "Ga145": [3.25, -0.61, -0.15], "Ga113": [0.44, 1.66, -2.87], "Ga112": [1.27, -1.22, -2.86], "O161": [2.34, 1.88, 1.63], "O157": [-0.93, 2.63, 1.98], "Al189": [-0.7, -2.1, 2.61], "N96": [-0.07, -0.05, -3.48], "Ga142": [-1.23, 3.29, 0.37], "Si255": [-0.18, 0.21, 3.59], "N124": [-2.61, 2.54, -0.71], "N122": [-0.83, -3.64, -0.61], "Ga140": [0.83, -3.7, 0.37], "O153": [-3.28, 0.96, 1.84], "Al235": [-2.25, 1.97, 2.9], "O185": [-1.51, 0.98, 4.25], "N129": [-0.47, 4.75, -0.61], "N126": [2.2, -4.33, -0.77], "O154": [-3.47, 3.84, 1.58], "Ga139": [-3.98, 3.83, -0.18], "O162": [1.82, -5.39, 1.5], "O203": [-3.35, 3.0, 3.94], "Si238": [-3.91, 4.31, 3.06]}}, "change of HSE06's formation energy in a cell of twice the area, eV": -0.12, "higher_forms_without_the_electronic_search": {"HSE06": [{"eV_higher": 0.44, "net_spin_moment_mu_B": 2, "new_bonds_angstrom": {"N127–N128": 1.32, "Ga142–O161": 1.92, "Ga146–O247": 2.06, "O157–Al265": 1.81, "O191–Si205": 1.97, "O219–Al232": 2.29}, "broken_bonds_angstrom": {"Ga113–N128": 3.04, "N128–Ga142": 3.75, "N128–Ga146": 3.25, "O161–Al212": 3.71, "Al174–O211": 2.5, "Al178–O241": 2.42, "O219–Al222": 2.76, "O239–Si269": 2.52, "O247–Al265": 2.65}}], "r²SCAN": [{"eV_higher": 0.23, "net_spin_moment_mu_B": 0, "new_bonds_angstrom": {"Ga113–Ga146": 2.71, "N127–N128": 1.12, "Ga140–O162": 2.1}, "broken_bonds_angstrom": {"Ga112–N127": 2.38, "Ga113–N128": 3.16, "N127–Ga140": 2.96, "N128–Ga142": 3.61, "N128–Ga146": 2.91}}, {"eV_higher": 0.35, "net_spin_moment_mu_B": 2, "new_bonds_angstrom": {"N127–N128": 1.33, "Ga142–O161": 1.93, "Ga146–O247": 2.08, "O157–Al265": 1.82, "O191–Si205": 1.98}, "broken_bonds_angstrom": {"Ga113–N128": 2.96, "N128–Ga142": 3.72, "N128–Ga146": 3.24, "O161–Al212": 3.69, "Al174–O211": 2.42, "O219–Al222": 2.67, "O239–Si269": 2.54, "O247–Al265": 2.63}}, {"eV_higher": 0.59, "net_spin_moment_mu_B": 0, "new_bonds_angstrom": {"N123–N127": 1.12, "Ga140–O158": 2.21, "Ga140–O162": 2.14}, "broken_bonds_angstrom": {"Ga108–N123": 3.14, "Ga112–N127": 2.57, "N123–Ga137": 3.08, "N123–Ga138": 3.57, "N127–Ga140": 3.09}}, {"eV_higher": 0.76, "net_spin_moment_mu_B": 0, "new_bonds_angstrom": {"Ga112–Ga145": 2.8, "N123–N127": 1.43, "N127–N128": 1.27}, "broken_bonds_angstrom": {"Ga112–N127": 3.05, "Ga113–N128": 2.48, "N127–Ga140": 3.49, "N127–Ga145": 3.43, "O154–Al235": 2.6}}, {"eV_higher": 0.89, "net_spin_moment_mu_B": 0, "new_bonds_angstrom": {"Ga113–Ga146": 2.73, "N123–N128": 1.41, "N127–N128": 1.31}, "broken_bonds_angstrom": {"Ga113–N128": 3.1, "N128–Ga142": 3.49, "N128–Ga146": 3.33}}, {"eV_higher": 1.98, "net_spin_moment_mu_B": 0, "broken_bonds_angstrom": {"O154–Al235": 2.51}}]}}, {"charge": "0", "formation_energy_eV": {"HSE06": 7.5, "HISS": 7.47, "r²SCAN": 7.34}, "in_HSE06": {"net_spin_moment_mu_B": 1, "atoms": [{"atom": "N128", "bonds_angstrom": {"Ga146": 1.912, "Ga113": 1.934, "Ga142": 1.955}, "bond_angles_degrees": [112.3, 115.5, 121.2], "iao_charge": -0.58, "iao_charge_in_the_clean_stack": -0.86}, {"atom": "O156", "bonds_angstrom": {"Si255": 1.599, "Al189": 1.846}, "bond_angles_degrees": [96.4], "iao_charge": -0.94, "iao_charge_in_the_clean_stack": -0.82}, {"atom": "N127", "bonds_angstrom": {"Ga112": 1.922, "Ga145": 1.922, "Ga140": 1.942}, "bond_angles_degrees": [114.1, 117.0, 117.4], "iao_charge": -0.58, "iao_charge_in_the_clean_stack": -0.86}, {"atom": "N123", "bonds_angstrom": {"Ga137": 1.922, "Ga138": 1.928, "Ga108": 1.957}, "bond_angles_degrees": [112.2, 115.8, 119.2], "iao_charge": -0.56, "iao_charge_in_the_clean_stack": -0.86}, {"atom": "O154", "bonds_angstrom": {"Si238": 1.592, "Ga139": 1.81}, "bond_angles_degrees": [150.1], "iao_charge": -0.86, "iao_charge_in_the_clean_stack": -0.85}, {"atom": "Al235", "bonds_angstrom": {"O157": 1.717, "O153": 1.802, "O203": 1.828, "O185": 1.855}, "bond_angles_degrees": [95.2, 106.8, 107.2, 109.1, 109.7, 126.5], "iao_charge": 1.35, "iao_charge_in_the_clean_stack": 1.32}], "distances_across_the_defect_angstrom": {"O156–N123": 3.18, "N128–N123": 3.59, "N128–N127": 3.62, "N127–N123": 3.63, "O156–N127": 3.7, "N128–O156": 3.92}, "broken_bonds_angstrom": {"O154–Al235": 2.52}, "largest_move_of_a_host_atom_angstrom": {"within 5 Å": 0.31, "beyond": 0.15}, "hirshfeld_spins": {"N128": 0.78, "N123": 0.78, "N127": -0.76}, "hyperfine_couplings_MHz": [{"atom": "N123", "isotope": "N-14", "isotropic": 36.3, "principal_values": [-3.8, -3.5, 116.2]}, {"atom": "N128", "isotope": "N-14", "isotropic": 33.5, "principal_values": [-6.5, -6.2, 113.3]}, {"atom": "N127", "isotope": "N-14", "isotropic": -32.5, "principal_values": [-111.1, 6.7, 6.9]}, {"atom": "N133", "isotope": "N-14", "isotropic": 6.1, "principal_values": [3.7, 3.7, 11.0]}], "localised_orbitals": [{"eV": 1.86, "spin": "down", "filling": 0.0, "share_on_the_near_atoms": 0.83, "largest_shares": {"N123": 0.54, "N128": 0.17}}, {"eV": 2.03, "spin": "up", "filling": 0.0, "share_on_the_near_atoms": 0.83, "largest_shares": {"N127": 0.71}}, {"eV": 2.33, "spin": "down", "filling": 0.0, "share_on_the_near_atoms": 0.83, "largest_shares": {"N128": 0.55, "N123": 0.18}}], "included_correction_for_periodic_images_eV": 0.0, "near_atoms_angstrom": {"O156": [-0.54, -0.45, 2.05], "N123": [-2.0, -0.56, -0.77], "N128": [0.49, 2.03, -0.81], "N127": [1.52, -1.44, -0.87], "Ga142": [-0.91, 3.03, 0.12], "Ga138": [-3.08, 0.85, -0.02], "Ga140": [0.87, -3.08, -0.05], "Ga146": [2.26, 2.28, -0.14], "Ga145": [3.15, -0.69, -0.17], "Ga137": [-2.23, -2.36, -0.13], "Ga108": [-1.75, -0.5, -2.71], "Ga113": [0.45, 1.8, -2.73], "N96": [0.01, 0.01, -3.32], "Ga112": [1.34, -1.27, -2.78], "O155": [0.94, -2.68, 1.77], "O157": [-0.98, 2.62, 1.88], "O161": [2.35, 1.9, 1.62], "Al189": [-0.68, -2.21, 2.59], "Si255": [-0.22, 0.16, 3.49], "O153": [-3.33, 0.97, 1.85], "Al235": [-2.27, 2.03, 2.85], "O185": [-1.53, 0.96, 4.17], "O154": [-3.66, 3.76, 1.64], "Ga139": [-3.95, 3.84, -0.14], "O203": [-3.31, 3.01, 3.99], "Si238": [-3.96, 4.29, 3.11]}}, "change of HSE06's formation energy in a cell of twice the area, eV": -0.01, "higher_forms_without_the_electronic_search": {"HSE06": [{"eV_higher": 0.03, "net_spin_moment_mu_B": 3, "broken_bonds_angstrom": {"O154–Al235": 2.52}}], "r²SCAN": [{"eV_higher": 0.04, "net_spin_moment_mu_B": 3}, {"eV_higher": 0.66, "net_spin_moment_mu_B": 1, "new_bonds_angstrom": {"N127–Ga146": 2.0, "Ga146–O156": 1.91}, "broken_bonds_angstrom": {"N131–Ga146": 3.42, "N132–Ga146": 4.69}}, {"eV_higher": 0.74, "net_spin_moment_mu_B": 1, "new_bonds_angstrom": {"N127–N128": 1.37}, "broken_bonds_angstrom": {"N127–Ga140": 3.46, "N128–Ga142": 3.35, "O154–Al235": 2.55}}, {"eV_higher": 1.01, "net_spin_moment_mu_B": 1, "new_bonds_angstrom": {"N126–N127": 1.64}, "broken_bonds_angstrom": {"N126–Ga147": 3.19}}]}}, {"charge": "−1", "formation_energy_eV": {"HSE06": 8.81, "HISS": 9.31, "r²SCAN": 8.06}, "in_HSE06": {"net_spin_moment_mu_B": 2, "atoms": [{"atom": "N128", "bonds_angstrom": {"Ga146": 1.907, "Ga113": 1.927, "Ga142": 1.948}, "bond_angles_degrees": [112.9, 115.8, 121.1], "iao_charge": -0.58, "iao_charge_in_the_clean_stack": -0.86}, {"atom": "O156", "bonds_angstrom": {"Si255": 1.589, "Al189": 1.835}, "bond_angles_degrees": [97.7], "iao_charge": -0.93, "iao_charge_in_the_clean_stack": -0.82}, {"atom": "N127", "bonds_angstrom": {"Ga112": 1.913, "Ga145": 1.915, "Ga140": 1.932}, "bond_angles_degrees": [114.5, 116.9, 117.7], "iao_charge": -0.59, "iao_charge_in_the_clean_stack": -0.86}, {"atom": "N123", "bonds_angstrom": {"Ga137": 1.854, "Ga138": 1.86, "Ga108": 1.866}, "bond_angles_degrees": [110.3, 112.4, 114.2], "iao_charge": -0.89, "iao_charge_in_the_clean_stack": -0.86}, {"atom": "O154", "bonds_angstrom": {"Si238": 1.585, "Ga139": 1.81}, "bond_angles_degrees": [152.2], "iao_charge": -0.87, "iao_charge_in_the_clean_stack": -0.85}, {"atom": "Al235", "bonds_angstrom": {"O157": 1.715, "O153": 1.791, "O203": 1.838, "O185": 1.864}, "bond_angles_degrees": [94.0, 107.7, 108.1, 109.3, 110.6, 124.9], "iao_charge": 1.34, "iao_charge_in_the_clean_stack": 1.32}], "distances_across_the_defect_angstrom": {"O156–N123": 3.14, "N128–N123": 3.46, "N127–N123": 3.49, "N128–N127": 3.62, "O156–N127": 3.72, "N128–O156": 3.93}, "broken_bonds_angstrom": {"O154–Al235": 2.55}, "largest_move_of_a_host_atom_angstrom": {"within 5 Å": 0.31, "beyond": 0.17}, "hirshfeld_spins": {"N128": 0.77, "N127": 0.75}, "hyperfine_couplings_MHz": [{"atom": "N128", "isotope": "N-14", "isotropic": 17.9, "principal_values": [-2.0, -1.9, 57.6]}, {"atom": "N127", "isotope": "N-14", "isotropic": 18.0, "principal_values": [-1.5, -1.4, 57.0]}, {"atom": "N123", "isotope": "N-14", "isotropic": 6.1, "principal_values": [4.1, 4.3, 10.0]}, {"atom": "N129", "isotope": "N-14", "isotropic": 2.9, "principal_values": [1.8, 1.9, 5.1]}], "localised_orbitals": [{"eV": 0.67, "spin": "up", "filling": 1.0, "share_on_the_near_atoms": 0.75, "largest_shares": {"N123": 0.62}}, {"eV": 0.85, "spin": "down", "filling": 1.0, "share_on_the_near_atoms": 0.78, "largest_shares": {"N123": 0.6}}, {"eV": 2.39, "spin": "down", "filling": 0.0, "share_on_the_near_atoms": 0.83, "largest_shares": {"N127": 0.47, "N128": 0.19}}, {"eV": 2.84, "spin": "down", "filling": 0.0, "share_on_the_near_atoms": 0.83, "largest_shares": {"N128": 0.51, "N127": 0.22}}], "included_correction_for_periodic_images_eV": 0.12, "near_atoms_angstrom": {"N123": [-1.84, -0.53, -0.76], "O156": [-0.5, -0.44, 2.08], "N128": [0.48, 2.03, -0.81], "N127": [1.52, -1.44, -0.87], "Ga138": [-3.0, 0.76, -0.08], "Ga137": [-2.19, -2.25, -0.15], "Ga142": [-0.92, 3.02, 0.11], "Ga140": [0.86, -3.06, -0.07], "Ga108": [-1.76, -0.5, -2.62], "Ga146": [2.25, 2.28, -0.14], "Ga145": [3.14, -0.69, -0.17], "Ga113": [0.44, 1.78, -2.72], "Ga112": [1.33, -1.26, -2.77], "N96": [0.01, 0.01, -3.34], "O155": [0.93, -2.69, 1.76], "O157": [-0.97, 2.65, 1.89], "O161": [2.35, 1.9, 1.64], "Al189": [-0.68, -2.19, 2.58], "Si255": [-0.2, 0.16, 3.52], "O153": [-3.3, 0.97, 1.83], "Al235": [-2.25, 2.02, 2.83], "O185": [-1.51, 0.97, 4.18], "Ga139": [-3.94, 3.83, -0.15], "O154": [-3.68, 3.77, 1.64], "O203": [-3.29, 3.0, 3.98], "Si238": [-3.94, 4.28, 3.11]}}, "change of HSE06's formation energy in a cell of twice the area, eV": 0.0, "higher_forms_without_the_electronic_search": {"r²SCAN": [{"eV_higher": 0.75, "net_spin_moment_mu_B": 0, "broken_bonds_angstrom": {"O154–Al235": 2.51}}]}}, {"charge": "−2", "formation_energy_eV": {"HSE06": 10.68, "HISS": 11.69, "r²SCAN": 9.47}, "in_HSE06": {"net_spin_moment_mu_B": 1, "atoms": [{"atom": "N128", "bonds_angstrom": {"Ga146": 1.903, "Ga113": 1.922, "Ga142": 1.938}, "bond_angles_degrees": [113.0, 116.4, 120.9], "iao_charge": -0.58, "iao_charge_in_the_clean_stack": -0.86}, {"atom": "O156", "bonds_angstrom": {"Si255": 1.587, "Al189": 1.842}, "bond_angles_degrees": [97.8], "iao_charge": -0.92, "iao_charge_in_the_clean_stack": -0.82}, {"atom": "N127", "bonds_angstrom": {"Ga145": 1.836, "Ga112": 1.837, "Ga140": 1.851}, "bond_angles_degrees": [112.9, 113.6, 114.7], "iao_charge": -0.92, "iao_charge_in_the_clean_stack": -0.86}, {"atom": "N123", "bonds_angstrom": {"Ga138": 1.841, "Ga137": 1.844, "Ga108": 1.857}, "bond_angles_degrees": [110.4, 113.9, 116.2], "iao_charge": -0.91, "iao_charge_in_the_clean_stack": -0.86}, {"atom": "O154", "bonds_angstrom": {"Si238": 1.559, "Ga139": 1.801}, "bond_angles_degrees": [166.7], "iao_charge": -0.88, "iao_charge_in_the_clean_stack": -0.85}, {"atom": "Al235", "bonds_angstrom": {"O157": 1.702, "O153": 1.785, "O203": 1.805, "O185": 1.836}, "bond_angles_degrees": [95.1, 108.2, 110.8, 111.8, 114.6, 115.5], "iao_charge": 1.35, "iao_charge_in_the_clean_stack": 1.32}, {"atom": "O171", "bonds_angstrom": {"Si179": 1.661, "Al253": 1.721}, "bond_angles_degrees": [141.6], "iao_charge": -0.91, "iao_charge_in_the_clean_stack": -0.88}, {"atom": "Al174", "bonds_angstrom": {"O270": 1.662, "O266": 1.803, "O211": 1.885, "O250": 1.975}, "bond_angles_degrees": [81.8, 106.0, 107.8, 113.6, 119.9, 124.8], "iao_charge": 1.37, "iao_charge_in_the_clean_stack": 1.35}], "distances_across_the_defect_angstrom": {"O156–N123": 3.19, "N127–N123": 3.45, "N128–N123": 3.49, "N128–N127": 3.5, "O156–N127": 3.66, "N128–O156": 3.97}, "new_bonds_angstrom": {"O198–Al246": 2.12}, "broken_bonds_angstrom": {"O154–Al235": 2.98, "O171–Al174": 2.68}, "largest_move_of_a_host_atom_angstrom": {"within 5 Å": 0.34, "beyond": 0.73}, "hirshfeld_spins": {"N128": 0.76}, "hyperfine_couplings_MHz": [{"atom": "Ga146", "isotope": "Ga-69", "isotropic": -123.8, "principal_values": [-125.9, -124.9, -120.7]}, {"atom": "N128", "isotope": "N-14", "isotropic": 37.4, "principal_values": [-2.4, -2.2, 116.8]}, {"atom": "Ga113", "isotope": "Ga-69", "isotropic": -105.9, "principal_values": [-111.5, -107.9, -98.4]}, {"atom": "Ga142", "isotope": "Ga-69", "isotropic": -107.0, "principal_values": [-108.2, -108.0, -104.9]}], "localised_orbitals": [{"eV": 1.08, "spin": "down", "filling": 1.0, "share_on_the_near_atoms": 0.77, "largest_shares": {"N123": 0.36, "N127": 0.27}}, {"eV": 1.08, "spin": "up", "filling": 1.0, "share_on_the_near_atoms": 0.77, "largest_shares": {"N123": 0.36, "N127": 0.28}}, {"eV": 1.52, "spin": "up", "filling": 1.0, "share_on_the_near_atoms": 0.78, "largest_shares": {"N127": 0.37, "N123": 0.3}}, {"eV": 1.6, "spin": "down", "filling": 1.0, "share_on_the_near_atoms": 0.79, "largest_shares": {"N127": 0.38, "N123": 0.3}}, {"eV": 3.14, "spin": "down", "filling": 0.0, "share_on_the_near_atoms": 0.83, "largest_shares": {"N128": 0.69}}], "included_correction_for_periodic_images_eV": 0.44, "near_atoms_angstrom": {"N123": [-1.89, -0.52, -0.77], "N127": [1.45, -1.33, -0.85], "O156": [-0.5, -0.45, 2.11], "N128": [0.49, 2.03, -0.82], "Ga140": [0.89, -2.95, -0.14], "Ga138": [-3.02, 0.78, -0.1], "Ga137": [-2.18, -2.24, -0.17], "Ga145": [3.06, -0.73, -0.21], "Ga142": [-0.91, 3.03, 0.07], "Ga108": [-1.74, -0.5, -2.62], "Ga146": [2.25, 2.26, -0.15], "Ga112": [1.34, -1.26, -2.69], "Ga113": [0.44, 1.76, -2.73], "N96": [0.01, 0.0, -3.36], "O155": [0.94, -2.72, 1.76], "O157": [-0.96, 2.67, 1.85], "Al189": [-0.66, -2.23, 2.55], "O161": [2.37, 1.9, 1.64], "Si255": [-0.12, 0.1, 3.55], "O153": [-3.29, 0.99, 1.84], "Al235": [-2.13, 1.92, 2.84], "O185": [-1.44, 0.9, 4.2], "Ga139": [-3.97, 3.85, -0.19], "O154": [-4.01, 3.88, 1.61], "O203": [-3.07, 3.02, 3.91], "Si238": [-3.91, 4.23, 3.13], "O270": [5.22, -3.69, 4.37], "O266": [3.41, -2.84, 6.47], "O211": [5.62, -1.01, 5.81], "Al174": [5.07, -2.81, 5.77], "O250": [-4.74, -3.05, 6.81], "Si179": [3.63, 5.15, 6.9], "O171": [4.78, -4.91, 7.41], "Al253": [-5.29, -4.32, 8.2]}}, "change of HSE06's formation energy in a cell of twice the area, eV": 0.05, "higher_forms_without_the_electronic_search": {"r²SCAN": [{"eV_higher": 0.07, "net_spin_moment_mu_B": 1, "broken_bonds_angstrom": {"O154–Al235": 2.55}}, {"eV_higher": 0.83, "net_spin_moment_mu_B": 1, "new_bonds_angstrom": {"N127–Ga146": 1.99, "Ga146–O156": 1.95}, "broken_bonds_angstrom": {"N131–Ga146": 3.27, "N132–Ga146": 4.51}}]}}, {"charge": "−3", "formation_energy_eV": {"HSE06": 13.26, "HISS": 14.8, "r²SCAN": 11.54}, "in_HSE06": {"net_spin_moment_mu_B": 0, "atoms": [{"atom": "N128", "bonds_angstrom": {"Ga146": 1.827, "Ga113": 1.832, "Ga142": 1.85}, "bond_angles_degrees": [111.9, 114.2, 119.2], "iao_charge": -0.93, "iao_charge_in_the_clean_stack": -0.86}, {"atom": "O156", "bonds_angstrom": {"Si255": 1.585, "Al189": 1.835}, "bond_angles_degrees": [98.4], "iao_charge": -0.92, "iao_charge_in_the_clean_stack": -0.82}, {"atom": "N127", "bonds_angstrom": {"Ga145": 1.828, "Ga112": 1.829, "Ga140": 1.838}, "bond_angles_degrees": [113.2, 115.5, 117.0], "iao_charge": -0.93, "iao_charge_in_the_clean_stack": -0.86}, {"atom": "N123", "bonds_angstrom": {"Ga137": 1.831, "Ga138": 1.835, "Ga108": 1.85}, "bond_angles_degrees": [111.8, 114.0, 118.2], "iao_charge": -0.91, "iao_charge_in_the_clean_stack": -0.86}, {"atom": "O154", "bonds_angstrom": {"Si238": 1.555, "Ga139": 1.805}, "bond_angles_degrees": [167.3], "iao_charge": -0.88, "iao_charge_in_the_clean_stack": -0.85}, {"atom": "Al235", "bonds_angstrom": {"O157": 1.692, "O153": 1.784, "O203": 1.813, "O185": 1.848}, "bond_angles_degrees": [94.3, 108.0, 110.7, 111.8, 115.3, 115.4], "iao_charge": 1.34, "iao_charge_in_the_clean_stack": 1.32}, {"atom": "O171", "bonds_angstrom": {"Si179": 1.66, "Al253": 1.718}, "bond_angles_degrees": [141.7], "iao_charge": -0.91, "iao_charge_in_the_clean_stack": -0.88}, {"atom": "Al174", "bonds_angstrom": {"O270": 1.659, "O266": 1.804, "O211": 1.875, "O250": 1.984}, "bond_angles_degrees": [82.0, 106.5, 107.3, 113.7, 121.0, 123.6], "iao_charge": 1.37, "iao_charge_in_the_clean_stack": 1.35}], "distances_across_the_defect_angstrom": {"O156–N123": 3.21, "N128–N123": 3.46, "N128–N127": 3.49, "N127–N123": 3.52, "O156–N127": 3.7, "N128–O156": 3.9}, "new_bonds_angstrom": {"O198–Al246": 2.11}, "broken_bonds_angstrom": {"O154–Al235": 2.98, "O171–Al174": 2.73, "Al246–O260": 2.39}, "largest_move_of_a_host_atom_angstrom": {"within 5 Å": 0.32, "beyond": 0.73}, "localised_orbitals": [{"eV": 0.7, "spin": "both", "filling": 1.0, "share_on_the_near_atoms": 0.34, "largest_shares": {"N128": 0.12, "N127": 0.07, "N126": 0.04, "N132": 0.04}}, {"eV": 1.49, "spin": "both", "filling": 1.0, "share_on_the_near_atoms": 0.77, "largest_shares": {"N123": 0.29, "N127": 0.23, "N128": 0.13}}, {"eV": 2.02, "spin": "both", "filling": 1.0, "share_on_the_near_atoms": 0.81, "largest_shares": {"N123": 0.35, "N127": 0.25, "N128": 0.1}}, {"eV": 2.23, "spin": "both", "filling": 1.0, "share_on_the_near_atoms": 0.79, "largest_shares": {"N128": 0.46, "N127": 0.2}}], "included_correction_for_periodic_images_eV": 1.02, "near_atoms_angstrom": {"N123": [-1.93, -0.54, -0.77], "N128": [0.48, 1.95, -0.81], "N127": [1.48, -1.39, -0.86], "O156": [-0.51, -0.45, 2.11], "Ga142": [-0.82, 2.96, 0.03], "Ga138": [-3.0, 0.79, -0.1], "Ga140": [0.9, -2.98, -0.14], "Ga146": [2.17, 2.24, -0.17], "Ga137": [-2.19, -2.25, -0.17], "Ga145": [3.05, -0.72, -0.22], "Ga108": [-1.72, -0.49, -2.61], "Ga113": [0.45, 1.78, -2.63], "Ga112": [1.33, -1.26, -2.68], "N96": [0.01, 0.01, -3.36], "O155": [0.94, -2.72, 1.77], "O157": [-0.96, 2.71, 1.85], "Al189": [-0.66, -2.22, 2.55], "O161": [2.41, 1.93, 1.64], "Si255": [-0.12, 0.12, 3.53], "O153": [-3.28, 1.0, 1.84], "Al235": [-2.11, 1.94, 2.82], "O185": [-1.44, 0.92, 4.19], "Ga139": [-3.95, 3.84, -0.18], "O203": [-3.06, 3.04, 3.91], "O154": [-4.01, 3.9, 1.62], "Si238": [-3.9, 4.25, 3.13], "O270": [5.22, -3.7, 4.37], "O266": [3.41, -2.83, 6.47], "O211": [5.61, -1.0, 5.8], "Al174": [5.06, -2.79, 5.75], "O250": [-4.76, -3.04, 6.81], "Si179": [3.63, 5.15, 6.9], "O171": [4.76, -4.91, 7.44], "Al253": [-5.29, -4.31, 8.19]}}, "change of HSE06's formation energy in a cell of twice the area, eV": 0.01, "higher_forms_without_the_electronic_search": {"r²SCAN": [{"eV_higher": 1.04, "net_spin_moment_mu_B": 0, "new_bonds_angstrom": {"N127–Ga146": 2.02, "Ga146–O156": 2.01}, "broken_bonds_angstrom": {"N131–Ga146": 3.25, "N132–Ga146": 4.47}}]}}], "to_add_to_HSE06's_formation_energies_eV": {"with Ga from GaN that is in equilibrium with the element N": -1.12}, "agreement_of_the_functionals": {"formation_energies_of_one_sign": "8 of 8"}, "run_times": ["r²SCAN relaxation in our DFT code, 56 runs (274 to 275 atoms): 123 to 2,763 s each on 16 vCPUs (AMD EPYC, AMD EPYC 9755, Intel Xeon, Intel Xeon 6975P-C, Intel Xeon Platinum 8175M).", "search of the defect's forms with the learned potential PET-MAD, 2 runs (274 atoms): 354 to 476 s each on 16 vCPUs (AMD EPYC).", "r²SCAN single point with a search for lower states in our DFT code, 12 runs (274 to 275 atoms): 134 to 1,876 s each on 16 vCPUs (AMD EPYC, AMD EPYC 9755, Intel Xeon).", "r²SCAN rough single points on the proposed forms in our DFT code, 4 runs (274 atoms): 124 to 461 s each on 16 vCPUs (AMD EPYC, Intel Xeon).", "relaxations with a learned potential, and not DFT, 16 runs (274 atoms): 7 to 25 s each on one shared H100.", "HSE06 relaxation in our DFT code (275 atoms): 426 s on 16 vCPUs (AMD EPYC).", "HSE06 single point with a search for lower states in our DFT code (275 atoms): 43 s on one H200.", "HSE06 relaxation in our DFT code, 18 runs (274 to 549 atoms): 18 to 115 s each on one H100.", "HSE06 single point with a search for lower states in our DFT code, 21 runs (274 atoms): 39 to 137 s each on one H100.", "HISS single point with a search for lower states in our DFT code, 9 runs (274 to 275 atoms): 54 to 100 s each on one H100.", "TASK single point with a search for lower states in our DFT code, 8 runs (274 atoms): 13 to 27 s each on one H100.", "TASK single point with a search for lower states in our DFT code (275 atoms): 131 s on 16 vCPUs (AMD EPYC).", "r²SCAN relaxation in our DFT code (275 atoms): 16 s on one H100.", "HSE06 relaxation in our DFT code (550 atoms): 34 s on one H200."]}